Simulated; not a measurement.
{"formula": "Cu2TeSeS2", "space_group": "Cmc2_1", "property": "band gap", "method": {"name": "HSE06, without phonons or spin–orbit coupling, but for the values that name the coupling", "program": "dft", "known_error": "In our tests on 80 compounds of Cu or Ag, HSE06 missed the measured gap by 0.35 eV on average, and was usually too narrow."}, "notes": ["HSE06's band edges were sought on its k-mesh, at points where the ground state's bands lie at or near their edges, and where its own levels pointed to a narrower gap. So a place that symmetry doesn't fix is usually taken from those bands, and is only rough.", "The change that spin–orbit coupling makes to the gap is from HSE06 made self-consistent with it.", "Coordinates of k are in the reciprocal axes of the conventional cell."], "structure": {"cell": {"a": 11.221, "b": 7.651, "c": 6.178}, "sites": [["Cu", "8b", 0.1862, 0.1432, 0], ["Te", "4a", 0, 0.2818, 0.4634], ["Se", "4a", 0, 0.2629, 0.8753], ["S", "8b", 0.1913, 0.1382, 0.3706]], "relaxed_in": "r²SCAN", "starting_structure": "a calculated one from the Alexandria database"}, "values": {"band_gap_eV": 0.91, "gap_type": "indirect", "valence_top_at": "Γ", "conduction_bottom_at": "near k = (1, 0, 0.38)", "least_direct_gap_eV": 0.98, "least_direct_gap_at": "Γ", "band_gap_with_spin_orbit_eV": 0.86, "least_direct_gap_with_spin_orbit_eV": 0.95}, "ground_state": {"method": "r²SCAN", "program": "dft", "energy_above_hull_meV_per_atom": 77, "band_gap_eV": 0.3, "band_gap_with_spin_orbit_eV": 0.25, "magnetic_order": "none"}, "notes_on_the_results": {"notes": ["The coupling changes the ground state's gap by at most a third, and on average narrows its direct gaps by under a third of the least one, so the bands are taken not to be inverted by it."]}, "run_times": {"this_property": ["HSE06 single point with band energies, 3 runs (12 atoms): from 29 s (3×3×3 k-mesh, bands at 11 k-points) to 45 s (64 k-points, bands at 5 k-points) on 16 vCPUs (AMD EPYC), summing to 1.9 min.", "HSE06 single point, 3 runs (12 atoms): from 19 s (3×3×3 k-mesh) to 27 s (64 k-points) on 16 vCPUs (AMD EPYC), summing to 67 s.", "HSE06+SOC single point with band energies, 2 runs (12 atoms, 36 k-points): 2.1 min (bands at 2 k-points) and 2.6 min (bands at 5 k-points) on 32 vCPUs (AMD EPYC).", "Together these used 3.3 vCPU-hours."]}}